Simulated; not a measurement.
{"series": "Interstitials at the Lomer edge dislocation (Ga core) in GaP", "what_changes": "the defect", "about": "These values are gathered from the members' own records, and the series may have further members that aren't given here. A pair of members is compared in the methods that have both. The methods disagree on it if two put it in opposite orders, each by more than any stated margin, and it's otherwise too close to tell if one is within that margin. Signs are counted likewise. A percentage is null where the mean size is within the margin. Agreement between methods doesn't show that they're right.", "quantities": [{"quantity": "the binding energy at the best place found, with the Fermi level at mid-gap unless a note says otherwise, in eV (positive for attraction)", "methods_and_checks": ["Plane-wave PAW DFT, on periodic arrays of dislocations 1 to 4 nm apart. r²SCAN relaxed the structures, and the other methods are single points. This kind of calculation missed its small check against measurements. In Si, r²SCAN binds neutral O 44% and neutral B 90% more strongly than measured, and neutral Au 53% more weakly, though measurements average over sites. A weaker check of sites, mostly against images of nitride alloys, passed with 9 of 10: in eight cases in GaN, AlN and diamond (four from one experiment) r²SCAN puts the solute on the observed side of the core, as its size alone would, and in GaN it picks the dislocation that gathers more Al, but not the one that gathers more Mg. Binding energies in other hosts, and the charge levels, are unchecked."], "members": [{"member": "H", "note": "Its charge is +1 at the core and +1 in the perfect crystal. Its record lists doubts.", "r²SCAN": 1.68, "HSE06": 1.7, "dielectric-dependent r²SCAN hybrid": 1.74}, {"member": "Li", "note": "Its charge is +1 at the core and +1 in the perfect crystal. Its record lists doubts.", "r²SCAN": 0.85, "HSE06": 0.81, "dielectric-dependent r²SCAN hybrid": 0.87}, {"member": "Be", "note": "Its charge is 0 at the core and +2 in the perfect crystal. Its record lists other doubts.", "r²SCAN": 1.98, "HSE06": 1.83, "dielectric-dependent r²SCAN hybrid": 1.91}, {"member": "O", "note": "Its record lists doubts.", "r²SCAN": 1.55, "HSE06": 1.58, "dielectric-dependent r²SCAN hybrid": 1.59}, {"member": "F", "note": "Its charge is +1 at the core and −1 in the perfect crystal. Its record lists doubts.", "r²SCAN": 1.62, "HSE06": 1.88, "dielectric-dependent r²SCAN hybrid": 1.78}, {"member": "Ni", "note": "Its charge is +1 at the core and 0 in the perfect crystal. Its record lists doubts.", "dielectric-dependent r²SCAN hybrid": 0.5}, {"member": "Cu", "note": "Its charge is +1 at the core and +1 in the perfect crystal. Its record lists doubts.", "r²SCAN": 1.04, "HSE06": 1.0, "dielectric-dependent r²SCAN hybrid": 1.06}, {"member": "Zn", "note": "Its charge is 0 at the core and +2 in the perfect crystal. Its record lists other doubts.", "r²SCAN": 2.06, "HSE06": 1.88, "dielectric-dependent r²SCAN hybrid": 1.99}]}]}